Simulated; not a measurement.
{"formula": "Sc5CCl8", "space_group": "C2/m", "property": "orbital make-up of the electronic states", "method": {"name": "r²SCAN, with Löwdin's projections of the states", "program": "our DFT code", "known_error": "In our tests on 61 crystals, our DFT code and VASP agreed within 0.05 eV on a centre and 1 point on a share nine times in ten, but another choice of orbitals often changes a share by 10 to 60% of itself, and typically moves a centre by 0.1 eV, or by 0.3 for an early metal's d and 0.7 for a metal's p."}, "notes": ["Our DFT code projects the states on free atoms' orbitals, made orthogonal by Löwdin's method, and our own script averages over energy, so counts and shares are approximate.", "A shell's centre is the mean energy of the middle 80% of its filled states, over all its element's atoms, and its marks are the means around their 10% and 90% points. Its count includes its share of the bonds, so a formally empty shell has one too.", "Energies are from the Fermi level, and states are counted down to −17 eV. A shell may have gaps between its marks, so its centre is a mean and needn't be a level. Weight in a distant band can pull a mark far out, and the centre too.", "Densities of states are of both spins, and are converged to about 5%, except beside narrow peaks and in dips. Those at the Fermi level are averaged over about 0.1 eV, so beside a steep edge they take in its tail.", "The rest of the states lies in shells that aren't named, such as most elements' outer s, or in no orbital, as between the atoms. Most metals' empty p shells aren't projected on, so their neighbours' counts and shares take in part of that weight.", "The d shell of Sc is wide enough to take in part of the neighbours' states, so its weight in the filled states and at the Fermi level can be too high."], "values": {"filled_shells": {"Sc 3d": {"electrons_per_atom": 1.7, "centre_eV": -3.43, "lower_mark_eV": -7.2, "upper_mark_eV": -0.2}, "C 2p": {"electrons_per_atom": 3.5, "centre_eV": -2.96, "lower_mark_eV": -3.8, "upper_mark_eV": -2.6}, "Cl 3p": {"electrons_per_atom": 5.4, "centre_eV": -5.87, "lower_mark_eV": -7.0, "upper_mark_eV": -4.7}}, "mean_states_per_eV_per_atom_in_ranges_from_the_fermi_level": {"−1.5 to 0 eV": 0.14, "−0.3 to 0 eV": 0.43, "0 to 0.3 eV": 0.27, "0 to 1.5 eV": 0.47}, "shares_at_the_fermi_level_percent": {"Sc 3d": 91, "Cl 3p": 5, "C 2p": 1, "the rest": 4}}, "structure": {"cell": {"a": 17.993, "b": 3.533, "c": 12.121, "beta": 130.18}, "sites": [["Sc", "2a", 0, 0, 0], ["Sc", "4i", 0.1609, 0, 0.6718], ["Sc", "4i", 0.4894, 0, 0.6143], ["C", "2c", 0, 0, 0.5], ["Cl", "4i", 0.0256, 0, 0.2331], ["Cl", "4i", 0.3016, 0, 0.437], ["Cl", "4i", 0.3271, 0, 0.1662], ["Cl", "4i", 0.3687, 0, 0.8938]], "relaxed_in": "r²SCAN", "starting_structure": "a calculated one from the Materials Project"}, "ground_state": {"method": "r²SCAN", "program": "our DFT code", "energy_above_hull_meV_per_atom": 5, "magnetic_order": "none"}, "notes_on_the_results": {"notes": ["Within 1.5 eV of the Fermi level the density of states, per eV and atom and averaged over about 0.1 eV, is highest (0.75) at +1.00 eV. It stays above half of that from +0.43 to +1.33 eV. Unaveraged, it is under 0.002, as in a gap or a very light band, from about −2.46 to −0.66 eV."]}, "run_times": {"this_property": ["Our DFT code, r²SCAN single point with density of states (14 atoms, 11×11×11 k-mesh, 19×19×19 k-mesh for the density of states): 3.7 min on 16 vCPUs (AMD EPYC)."]}}